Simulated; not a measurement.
{"formula": "CsYCdSe3", "space_group": "Cmcm", "property": "point defect", "of": {"defect": "Y on Cd's site"}, "method": {"name": "r²SCAN+rVV10 supercell at one k-point, searched from several starting structures in PBEsol, corrected for its size, and set against HSE06's band edges", "program": "VASP 6.6.1, with our DFT code for the band edges and the permittivity, and pydefect 0.10.1 for the correction"}, "notes": ["Charges from +1 to −1 were calculated, in a supercell of 48 atoms whose images lie 10.2 Å apart. There, at one mean-value k-point, away from Γ, VASP relaxed ten defect structures with PBEsol, and then, with r²SCAN+rVV10, the best at each charge that the defect held. A relaxation stops, often at its first step in the second functional, once it is predicted to gain under 4 meV more in the first or 8 meV in the second, and that gain is counted. One that runs out of steps may have up to 50 meV left. The size correction (after Kumagai and Oba) uses a static permittivity of 7.0 to 13.3 by axis.", "Only the nearest neighbours are listed, so longer bonds may be left out. Where Y has a partly filled d shell, its levels are less sure, since r²SCAN misplaces such a shell. HSE06 often makes so wide a gap too narrow, by a few tenths of an eV or, in the widest, by over 2 eV, so levels may lie further from one edge or both than is given, and one just inside the true gap may be missed. The edges' error also passes into the formation energies of charged states, and of those with a shallow or localised carrier.", "The remaining notes are on the crystal's structure and ground state.", "The gap in r²SCAN+rVV10 is typically 20 to 30% too narrow, by our tests."], "caution": "Some of these results are doubtful; see the notes after them.", "structure": {"cell": {"a": 4.247, "b": 15.82, "c": 11.094}, "sites": [["Cs", "4c", 0, 0.2571, 0.25], ["Y", "4a", 0, 0, 0], ["Cd", "4c", 0, 0.5431, 0.25], ["Se", "4c", 0, 0.9407, 0.25], ["Se", "8f", 0, 0.379, 0.5444]], "relaxed_in": "r²SCAN+rVV10", "starting_structure": "a measured one from the Crystallography Open Database"}, "values": {"host_band_gap_eV": 3.14, "stable_charges": [1, 0], "further_charges_may_be_stable": true, "transition_levels": [{"charges": "+1/0", "above_valence_band_eV": null, "below_conduction_band_eV": null}], "formation_energy_with_fermi_level_at_valence_band_top_eV": {"+1": -0.07, "0": null, "-1": 5.47}, "formation_energy_with_fermi_level_in_mid_gap_eV": 1.5, "growth_for_these_energies": {"favours_the_defect": "most", "chemical_potentials_from_elements_at_0_K_eV": {"Y": -3.35, "Cd": 0.0}, "in_equilibrium_with": ["elemental Cd", "solid CsYSe₂ (structure by analogy)", "solid CsY₃Se₅ (structure by analogy)"]}, "opposite_growth": {"chemical_potentials_from_elements_at_0_K_eV": {"Y": -5.6, "Cd": -1.41}, "in_equilibrium_with": ["solid CdSe from the Materials Project", "solid Cs₂Cd₃Se₄ (structure by analogy)", "solid CsYSe₄ from Alexandria"], "adds_to_formation_energy_eV": 0.84}, "unpaired_electrons": {"+1": 0, "0": 1}}, "ground_state": {"method": "r²SCAN+rVV10", "program": "our DFT code", "energy_above_hull_meV_per_atom": 0, "magnetic_order": "none"}, "notes_on_the_results": {"notes": ["Aligned by the mean electrostatic potential, HSE06's valence-band top lies 0.28 eV below r²SCAN+rVV10's, and its conduction-band bottom 0.19 eV above r²SCAN+rVV10's, whose gap is 2.66 eV with the supercell's settings. Unless it is said below, a deep level stays put while those edges move, so its depth changes by that edge's shift.", "It isn't known whether the defect can turn negative.", "At a charge of +1, it has 4 Se at 2.67 Å, where Cd had 4 Se at 2.59 to 2.67 Å. At a charge of 0 the defect has the localised electron. 36% of its orbital is on one Y, with 45% in all on four more Y nearby. The first Y's 4 bonds to Se, of 2.67 Å, lengthen by 0.04 Å.", "The following capture's numbers are only for information, and aren't settled, since the energy of one of its two charges isn't. At a charge of 0 the defect can capture a hole from the valence-band top, which frees 2.40 eV. The atoms then move, by 2.3 amu^½ Å in mass-weighted distance, and give 0.36 eV to phonons, so the emission peaks at 2.04 eV. Of that relaxation, 0.17 eV is the correction for the cell's size, mostly for the ions' polarisation beyond it. The motion and its forces are only those within the cell. By the forces that set off that motion, the phonons' mean energy is 22 meV, and so the Huang–Rhys factor is 16. That makes the band 0.21 eV wide at half its height in the cold, and 0.33 eV at 300 K. The two states' parabolas cross 2.9 eV up, which is the classical barrier to capture without light. Any error in HSE06's gap passes into these energies.", "At a charge of 0 the electron is loosely trapped. In our tests such ones came out up to 1.1 eV deeper than in HSE06, so that charge's energy and levels aren't settled.", "These numbers aren't settled, and are only for information. With the Fermi level at the valence-band top, the formation energy came out at 2.33 eV at a charge of 0. A localised carrier's energy is from an orbital of the distorted cell without it, and moves with its band edge from r²SCAN to HSE06. Counted from the valence-band top, the runs put the level (+1/0) at 2.40 eV.", "With the Fermi level less than 0.07 eV above the valence-band top its energy is below zero, so it would form until it had pushed the Fermi level back."], "on_the_method": {"known_error": "This sort of defect wasn't checked systematically, but donors' levels deeper than 0.1 eV were 0.4 eV from measured ones on average, and anion vacancies' 0.6 eV; formation energies were 0.5 eV off for Schottky and Frenkel pairs, nearly all in halides, and a like calculation of neutral oxygen vacancies was 0.8 eV off."}}, "run_times": {"this_property": ["Our DFT code, r²SCAN single point, 2 runs (12 atoms): 15 s (24 k-points) and 19 s (120 k-points) on 4 vCPUs (AMD EPYC).", "Our DFT code, r²SCAN single point with band energies (12 atoms, 24 k-points, bands at 49 k-points): 9 s on 16 vCPUs (Intel Xeon).", "Our DFT code, r²SCAN single point with band energies (12 atoms, 24 k-points, bands at 8 k-points): 12 s on 4 vCPUs (AMD EPYC).", "Our DFT code, HSE06 single point with band energies (12 atoms, 24 k-points, bands at 1 k-point): 77 s on 16 vCPUs (AMD EPYC).", "Our DFT code, r²SCAN single point with band energies (12 atoms, 81 k-points, bands at 4 k-points): 21 s on 4 vCPUs (Intel Xeon).", "Our DFT code, r²SCAN DFPT Γ-point phonons, permittivity and Born charges with their ground state (12 atoms, 40 k-points, further k-points of its own for the field's response): 59 s on 16 vCPUs (AMD EPYC).", "pydefect, finite-size charge corrections, 15 runs: 1 to 3 s each on 4 vCPUs, summing to 25 s.", "Its runs, timed or not, include those on the perfect crystal, and any on an element, but not those behind its hull of competing phases."]}}